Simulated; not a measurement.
{"formula": "MnFe", "space_group": "C2/m", "property": "plasma frequency and Fermi velocity", "method": {"name": "r²SCAN", "program": "The DFT code and BoltzTraP2 26.3.1", "known_error": "In our tests on 28 metals, its plasma frequencies missed the measured ones by 13% in the median and were mostly too high, most of all in the magnets Fe and FeSn, at 1.7 and 2.6 times the measured."}, "notes": ["BoltzTraP2 interpolated the bands from 5738 irreducible k-points. The sums over the Fermi surface are at 300 K, without spin–orbit coupling. The plasma frequency is Drude's, unscreened. All electrons are taken to have one mean free path λ, which isn't calculated. Correlations that make electrons heavier are left out.", "These are the figures of the magnetic order that is given, and can change much with that order.", "The remaining notes are on the crystal's structure and ground state.", "r²SCAN puts the magnetic metals Cr, Fe and Co too low in energy beside many of their compounds, so one that has been made can seem unstable, most of all where that element is among its competing phases.", "r²SCAN can give a metal moments that are too large, or that the real one lacks, and can choose the wrong order.", "r²SCAN's large moments on Mn made several metals' volumes over 5% too large in our tests."], "structure": {"cell": {"a": 17.266, "b": 2.613, "c": 4.656, "beta": 98.34}, "sites": [["Mn", "4i", 0.0615, 0, 0.1767], ["Mn", "4i", 0.189, 0, 0.5643], ["Fe", "4i", 0.3136, 0, 0.9534], ["Fe", "4i", 0.4362, 0, 0.3317]], "relaxed_in": "r²SCAN", "starting_structure": "a calculated one from the Alexandria database"}, "values": {"plasma_frequency_eV": 2.23, "rms_fermi_velocity_1e5_m_per_s": 1.94, "resistivity_times_mean_free_path_1e-16_ohm_m2": 22.4, "lowest_plasma_frequency_eV": 1.69, "highest_plasma_frequency_eV": 2.79, "resistivity_times_mean_free_path_along_best_axis_1e-16_ohm_m2": 15.6, "resistivity_times_mean_free_path_along_worst_axis_1e-16_ohm_m2": 32.9}, "ground_state": {"method": "r²SCAN", "program": "dft", "energy_above_hull_meV_per_atom": 106, "magnetic_order": "antiferromagnetic"}, "notes_on_the_results": {"notes": ["The plasma frequency is 2.79 eV along b, 2.07 at 11° from a and 1.69 at 11° from the normal to the ab plane, with a root mean square of 2.23. On their own k-mesh, these sums have 0.66 states per eV and atom at the Fermi level.", "The resistivity times λ is 15.6 × 10⁻¹⁶ Ω m² along b, 25.2 at 11° from a and 32.9 at 11° from the normal to the ab plane, with a harmonic mean of 22.4."]}, "run_times": {"this_property": ["r²SCAN single point with band energies, 33 runs (16 atoms, 480 k-points, spin-polarised): from 30 s (bands at 280 k-points) to 3.5 min (bands at 320 k-points) on 16 vCPUs, summing to 50 min.", "BoltzTraP2, band interpolation and Boltzmann transport, 4 runs (16 atoms): from 6 s (22 bands, 111 irreducible k-points) to 26 s (24 bands, 2,184 irreducible k-points) on 4 vCPUs (AMD EPYC), summing to 47 s.", "BoltzTraP2, band interpolation and Boltzmann transport (16 atoms, 24 bands, 5,738 irreducible k-points): 1.9 min on 32 vCPUs (AMD EPYC).", "Together these used 15 vCPU-hours."]}}